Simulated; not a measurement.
{"formula": "Bi2Pt2O7", "space_group": "Fd-3m", "property": "point defect", "of": {"defect": "Pb on Bi's site"}, "method": {"name": "r²SCAN supercell at one k-point, searched from several starting structures in PBEsol, relaxed in VASP, given its energies by single points in our DFT code, corrected for its size, and set against HSE06's band edges", "program": "VASP 6.6.1 for the supercells' structures, with our DFT code for their energies, our DFT code for the band edges and the permittivity, and pydefect 0.10.1 for the correction", "known_error": "Twenty-four acceptors' levels were 0.26 eV from measured ones on average, and mostly too deep; formation energies were 0.5 eV off for Schottky and Frenkel pairs, nearly all in halides, and a like calculation of neutral oxygen vacancies was 0.8 eV off. All those tests but the oxygen vacancies' had VASP's energies for the supercells, and not our DFT code's. The cells weren't relaxed again in our DFT code, which would usually change the energies only slightly."}, "notes": ["Charges from +1 to −1 were calculated, in a supercell of 88 atoms whose images lie 10.4 Å apart. There, at one mean-value k-point, away from Γ, VASP relaxed nine defect structures with PBEsol, and then, with r²SCAN, the best at each charge that the defect held. A relaxation stops, often at its first step in the second functional, once it is predicted to gain under 4 meV more in the first or 8 meV in the second, and that gain is counted. One that runs out of steps may have up to 50 meV left. The size correction (after Kumagai and Oba) uses a static permittivity of 34.", "Spin–orbit coupling is left out, and could move a level in the 6p shell of Pb by half an eV or more, though hardly one in its 6s shell.", "Only the nearest neighbours are listed, so longer bonds may be left out.", "The remaining notes are on the crystal's structure and ground state.", "The ground state's two gaps alone don't show whether spin–orbit coupling has inverted the bands.", "With spin–orbit coupling a gap in r²SCAN is usually too narrow, unless the bands are inverted, so it needn't be nearer the real one than the gap without."], "caution": "Some of these results are doubtful; see the notes after them.", "structure": {"origin_choice": 2, "cell": {"a": 10.423}, "sites": [["Bi", "16c", 0, 0, 0], ["Pt", "16d", 0.5, 0.5, 0.5], ["O", "8a", 0.125, 0.125, 0.125], ["O", "48f", 0.4183, 0.125, 0.125]], "relaxed_in": "r²SCAN", "starting_structure": "a calculated one from the Materials Project"}, "values": {"host_band_gap_eV": 2.09, "stable_charges": null, "transition_levels": [{"charges": "0/-1", "above_valence_band_eV": null, "below_conduction_band_eV": null}], "formation_energy_with_fermi_level_at_valence_band_top_eV": {"0": null, "-1": 1.39}, "formation_energy_with_fermi_level_in_mid_gap_eV": 0.34, "growth_for_these_energies": {"chemical_potentials_from_elements_at_0_K_eV": {"Pb": -1.55, "Bi": -1.58}, "in_equilibrium_with": ["the phases into which the crystal would decompose, in its place", "solid Bi₂O₃ from the Materials Project", "solid BiPt₂O₄ from our own calculations", "solid Bi₃Pt₃O₁₁ from the Materials Project", "solid PbPt₂O₄ from the Materials Project"]}}, "ground_state": {"method": "r²SCAN", "program": "our DFT code", "energy_above_hull_meV_per_atom": 11, "magnetic_order": "none"}, "notes_on_the_results": {"notes": ["Aligned by the mean electrostatic potential, HSE06's valence-band top lies 0.71 eV below r²SCAN's, and its conduction-band bottom 0.39 eV above r²SCAN's, whose gap is 0.99 eV with the supercell's settings. These values leave out spin–orbit coupling, which narrows the ground state's gap by 0.25 eV. Unless it is said below, a deep level stays put while those edges move, so its depth changes by that edge's shift.", "The formation energies and levels are from single points in our DFT code with r²SCAN, at the same k-point, on the structures that VASP relaxed: the perfect cell's and the defect's at charges of +1, 0 and −1. The elements' energies are our DFT code's too, as the chemical potentials are. The structures, the spins, the orbitals that decide which states count and the trapped hole's binding are VASP's. So are r²SCAN's own gap and band edges above.", "The level (0/−1) isn't settled: at a charge of 0, the search for a trapped hole found only one that has at most a quarter of its orbital on any one atom, and whose depth this method can't give. Such a carrier can still be a small polaron that one atom shares with its neighbours. By r²SCAN or r²SCAN+rVV10, with the self-interaction taken out, most that we examined had over two thirds of their orbital on seven atoms. Whatever that state's energy, the charges +1 and −1 cross 0.91 eV above the valence-band top and 1.19 eV below the conduction-band bottom, so the acceptor level is at least that deep.", "At a charge of −1, it has 8 O at 2.38 to 2.63 Å, where Bi had 8 O at 2.26 to 2.54 Å. At a charge of +1, it has 8 O at 2.06 to 2.52 Å, where Bi had 8 O at 2.26 to 2.54 Å.", "By these energies the crystal can't form from O₂ at 1000 K and 1 bar (−1.10 eV for O), so, of the growths that its competing phases allow, the one that needs the least of that gas is taken, whether or not it is the best. These energies put the crystal 11 meV per atom above its competing phases of other formulas, which is within the functional's error, so it is taken as level with them, which narrows the chemical potentials' range or fixes them.", "These further numbers aren't settled. A state at a charge of 0 isn't counted, since a carrier might trap itself more deeply. If it is counted, then by r²SCAN's own states, at +1, 0 and −1, the metastable (0/−1) lies 0.90 eV above the valence-band top. At a charge of 0 the search for a trapped hole found one that is bound by 0.49 eV, but only 22% of it lies on its leading atom. The distortion that traps the hole costs 0.35 eV, so that its light would peak at 1.25 eV.", "Whether a charge more positive than 0 is stable isn't known, since that turns on an energy that this method can't give.", "These numbers aren't settled, and are only for information. The charges that came out stable are +1 and −1. With the Fermi level at the valence-band top, the formation energy came out at −0.42 eV at a charge of +1 and 1.37 eV or less at 0. A bound isn't a run's energy, but that of the next charge with a weakly bound carrier added. Counted from the valence-band top, the runs put the level (+1/−1) at 0.91 eV.", "With the Fermi level less than 0.70 eV below the conduction-band bottom its energy is below zero, so it would form until it had pushed the Fermi level back.", "The remaining notes are on the crystal's structure and ground state.", "In our tests on compounds of Rh, Ir, Pd, Pt or Au with oxygen or a halogen, so narrow a gap in r²SCAN was typically 45 to 65% narrower than HSE06's, which may itself be too wide."]}, "run_times": {"this_property": ["Our DFT code, HSE06 single point (22 atoms, 4×4×4 k-mesh): 23 s on 16 vCPUs (AMD EPYC).", "Our DFT code, r²SCAN single point with band energies (22 atoms, 4×4×4 k-mesh, bands at 4 k-points): 14 s on 4 vCPUs (Intel Xeon).", "Our DFT code, r²SCAN DFPT Γ-point phonons, permittivity and Born charges with their ground state (22 atoms, 5×5×5 k-mesh, further k-points of its own for the field's response): 86 s on 16 vCPUs (AMD EPYC).", "Our DFT code, r²SCAN DFPT Γ-point phonons with their ground state (22 atoms, 7×7×7 k-mesh): 2.9 min on 16 vCPUs (AMD EPYC).", "pydefect, finite-size charge corrections, 15 runs: 2 to 4 s each on 4 vCPUs (AMD EPYC), summing to 39 s.", "Our DFT code, r²SCAN single point, 4 runs (88 atoms, 1 k-point): from 21 s to 89 s (spin-polarised) on 4 vCPUs (Intel Xeon), summing to 3.1 min.", "Its runs, timed or not, include those on the perfect crystal, and any on an element, but not those behind its hull of competing phases."]}}